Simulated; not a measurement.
{"what": "Decomposition of Al(EtCp)I2 in the gas", "formula": "AlC7H9I2", "abbreviations": {"EtCp": "ethylcyclopentadienyl, C7H9"}, "about": "The first step by which one uncharged molecule falls into two, in the gas, which competes with atomic layer deposition. Routes of several steps, chains of radicals, reactions between molecules and those on surfaces weren't searched, and any of them can be far faster. The molecule is a precursor, a co-reactant or a possible by-product of a cycle that deposits a conductor, and may never have been made. Formulas show which atoms are joined, and no multiple bonds.", "method": {"program": "The DFT code, in Gaussian basis sets, with all electrons and scalar relativity (X2C), but for the values that are marked as in plane waves.", "search": "The learned potential OrbMol-v2 searched each species' shapes, conformers and spins. It also ranked the breaking of every bond outside a ring, and the usual eliminations, in which an atom or group moves through a ring of up to six to another that then leaves. It sought the saddles of up to six with low products. DFT followed the loss of each ligand from a metal, and what the potential found likeliest of the rest. Retro-ene steps, those that break two bonds of a ring, and most within one alkyl group weren't searched.", "structures": "The lowest few forms of each low spin, and the saddles, were relaxed in PBE0-D3(BJ), which also gave the harmonic vibrations. That used x2c-TZVPPall on C and H, and the energies' basis on other atoms.", "energies": "Single points on those structures, each with a search for lower electronic states, in x2c-TZVPPall (quadruple zeta from K on) with added diffuse functions, and with no counterpoise correction. Open shells are unrestricted, and so is a singlet where that lowers it. Each species has the spin that is lowest in ωB97M-V, which is the main method, and a saddle has the molecule's. ωB97M(2) is a double hybrid, which can fail badly for a partly filled d shell.", "CCSD(T)": "On restricted Hartree–Fock orbitals, in x2c-TZVPPall, plus MP2's change on going to x2c-QZVPPall with added diffuse functions. Hf to Hg instead have cc-pwCVTZ-PP and cc-pwCVQZ-PP, with core potentials. The valence is correlated, with any shells just under it. It isn't extrapolated to a complete basis.", "plane_waves": "Four functionals that are used on metals' surfaces are shown for comparison, and enter no rate. They are PAW single points on the same structures and spins, with 10 Å or more between periodic images, and cutoffs centred on 510 or 570 eV. RPBE has no dispersion, and optB88-vdW is close kin to rev-vdW-DF2, so their agreement shows little.", "thermal_terms": "An ideal gas of rigid rotors with unscaled harmonic vibrations, in one conformer. The entropy of modes under about 100 cm⁻¹ is damped by Grimme's formula. All the methods share these terms, and the spin–orbit shift.", "charges_and_bond_orders": "Intrinsic charges come from the DFT code's own form of intrinsic atomic orbitals, and bond orders are Wiberg–Mayer indices in similar orbitals.", "rates": "A channel with a saddle has transition-state theory's rate, with no tunnelling. One without is a rough ceiling, as no path was calculated: the equilibrium constant, times the rate at which its products would rejoin at every collision of hard spheres 5 Å across. That ceiling and kT/h cap every channel. A barrier to rejoining, a change of spin or the need to line up can make the real rate lower by powers of ten. Each is then slowed to 100 Pa of N2 by Lindemann and Hinshelwood's formula, with strong collisions and harmonic states. They're forward rates alone, and an error of 10 kJ/mol changes one 8-fold at 300 °C. The shared entropies' error can be tenfold too, and isn't in the spread."}, "check_against_measurements": "A check on 9 measured activation energies (of β-hydride elimination from alkyls of B, Al and Ga, and of the decay of SiH4, Si2H6 and GeH4) missed its marks, as only 5 gave a saddle in PBE0. With ωB97M-V added for such saddles, 9 of the same cases give one, and ωB97M-V is off by a mean of 10 kJ/mol (6.3%), and most on Si2H6, whose saddle lies under its products. Its changes between like molecules are 83% off, and too few are clear for a verdict. On 36 measured main-group bond enthalpies (nearly all to H, halogens or alkyls, and none of them to Ga or In), ωB97M-V is off by a mean of 10 kJ/mol (3.1%), and passes the marks that were set beforehand. Those had too few cases like this molecule's fastest channel to check it. Against 5 measured rates of silanes' and aluminium alkyls' eliminations at high pressure, the rates were off by a mean factor of 18.1 in ωB97M-V, 19.8 in PBE0-D3(BJ) and 86.0 in r²SCAN-D4. As free-energy barriers, in ωB97M-V, 8 differences between them of over 0.2 eV (0.68 on average) were 29% off, and 100% had the right sign. So ωB97M-V missed our pass mark (tenfold, with differences under 50% off and 85% right in sign). No transition metal's rate was checked, nor the slowing at low pressure.", "searched": {"starts_of_the_molecule": 36, "channels_ranked_by_the_learned_potential": 20, "saddles_sought": 4, "saddles_that_it_found": 3}, "doubts": ["Some of these results are doubtful; see the notes after them."], "channels": [{"reaction": "Al(EtCp)I2 → AlHI2 + cyclo[C(CHCH3)CHCHCHCH]", "how": "H moves from C to Al, in a form in which a ligand has partly or wholly let go of the metal", "products_less_the_molecule": {"enthalpy_at_298_K_kJ_per_mol": {"ωB97M-V": 200.1, "PBE0-D3(BJ)": 206.4, "r²SCAN-D4": 189.5, "ωB97M(2)": 193.8, "CCSD(T)": 184.6}, "agreement": "They agree on its sign, and span 22 kJ/mol, or 11% of ωB97M-V's.", "the_same_in_plane_waves": {"rev-vdW-DF2": 165.0, "r²SCAN+rVV10": 195.4, "optB88-vdW": 158.1, "RPBE": 122.5}, "spin–orbit_shift_within_those_kJ_per_mol (self-consistent two-component PBE0's)": 0.2, "PBE0-D3(BJ)_entropy_at_298_K_and_1_bar_J_per_mol_K": 183}, "saddle": {"notes": "It's the lowest of 16 tries with the learned potential, refined in PBE0-D3(BJ). It was followed downhill to both sides in PBE0-D3(BJ). At the saddle these bonds of the molecule are already open: Al–C (3.18 Å), Al–C (3.53 Å), Al–C (3.06 Å). So it may join an isomer of the molecule to a complex of the products. The opening's own barrier wasn't calculated, which makes the rate a ceiling for this route, and another molecule's saddle may be of another kind. In ωB97M-V's enthalpy it lies below the separate products.", "over_the_molecule": {"enthalpy_at_298_K_kJ_per_mol": {"ωB97M-V": 196.3, "PBE0-D3(BJ)": 182.0, "r²SCAN-D4": 163.6, "ωB97M(2)": 191.0, "CCSD(T)": 186.8}, "agreement": "They agree on its sign, and span 33 kJ/mol, or 17% of ωB97M-V's.", "the_same_in_plane_waves": {"rev-vdW-DF2": 147.9, "r²SCAN+rVV10": 165.0, "optB88-vdW": 141.4, "RPBE": 153.1}, "spin–orbit_shift_within_those_kJ_per_mol (self-consistent two-component PBE0's)": 0.1, "PBE0-D3(BJ)_entropy_at_298_K_and_1_bar_J_per_mol_K": -4}, "in_PBE0-D3(BJ)": {"imaginary_wavenumber_cm⁻¹": 414, "breaking": [{"bond": "C–H", "length_Å": 1.946, "PBE0_order": 0.16}, {"bond": "Al–C", "length_Å": 3.056, "PBE0_order": 0.02}], "forming": [{"bond": "Al–H", "length_Å": 1.639, "PBE0_order": 0.61}], "atoms_Å": "Al 0.000 0.000 0.000; C 0.999 -0.021 3.046; H 1.043 0.484 4.019; H 1.747 -0.811 3.040; H 0.010 -0.467 2.950; C 1.276 1.003 2.008; H 1.466 -0.365 0.638; H 2.314 1.298 1.883; C 0.318 1.853 1.473; C 0.554 3.044 0.725; H 1.525 3.492 0.575; C -0.642 3.464 0.186; H -0.784 4.333 -0.438; C -1.642 2.525 0.516; H -2.678 2.581 0.216; C -1.085 1.502 1.286; H -1.651 0.806 1.889; I -1.458 -2.025 0.329; I 0.375 0.900 -2.288"}}, "ceiling_on_the_forward_rate_at_300_°C": {"log10_per_s_in_100_Pa_of_N2": {"ωB97M-V": -5.0, "PBE0-D3(BJ)": -3.7, "r²SCAN-D4": -2.0, "ωB97M(2)": -4.5, "CCSD(T)": -4.2}, "in_ωB97M-V": {"at_high_pressure": {"log10_per_s": -5.0, "Arrhenius_energy_kJ_per_mol": 202, "log10_of_the_prefactor_per_s": 13.3}, "log10_of_the_share_of_10_Pa_of_this_reactant_that_this_step_alone_would_split_at_equilibrium": -2.2}}}, {"reaction": "Al(EtCp)I2 → AlI2 + EtCp", "how": "a ligand leaves the metal", "products_less_the_molecule": {"enthalpy_at_298_K_kJ_per_mol": {"ωB97M-V": 329.9, "PBE0-D3(BJ)": 313.6, "r²SCAN-D4": 295.5, "ωB97M(2)": 329.1, "CCSD(T)": 323.6}, "agreement": "They agree on its sign, and span 34 kJ/mol, or 10% of ωB97M-V's.", "the_same_in_plane_waves": {"rev-vdW-DF2": 285.5, "r²SCAN+rVV10": 300.4, "optB88-vdW": 280.2, "RPBE": 236.6}, "spin–orbit_shift_within_those_kJ_per_mol (self-consistent two-component PBE0's)": -1.0, "PBE0-D3(BJ)_entropy_at_298_K_and_1_bar_J_per_mol_K": 198}, "ceiling_on_the_forward_rate_at_300_°C": {"log10_per_s_in_100_Pa_of_N2": {"ωB97M-V": -9.9, "PBE0-D3(BJ)": -8.4, "r²SCAN-D4": -6.7, "ωB97M(2)": -9.8, "CCSD(T)": -9.3}, "in_ωB97M-V": {"at_high_pressure": {"log10_per_s": -9.9, "Arrhenius_energy_kJ_per_mol": 330, "log10_of_the_prefactor_per_s": 20.2}, "log10_of_the_share_of_10_Pa_of_this_reactant_that_this_step_alone_would_split_at_equilibrium": -7.7}}}, {"reaction": "Al(EtCp)I2 → Al(EtCp)I + I", "how": "a ligand leaves the metal", "products_less_the_molecule": {"enthalpy_at_298_K_kJ_per_mol": {"ωB97M-V": 308.2, "PBE0-D3(BJ)": 307.5, "r²SCAN-D4": 299.7, "ωB97M(2)": 315.8, "CCSD(T)": 314.8}, "agreement": "They agree on its sign, and span 16 kJ/mol, or 5% of ωB97M-V's.", "the_same_in_plane_waves": {"rev-vdW-DF2": 290.3, "r²SCAN+rVV10": 301.3, "optB88-vdW": 289.2, "RPBE": 261.8}, "spin–orbit_shift_within_those_kJ_per_mol (self-consistent two-component PBE0's)": -32.1, "PBE0-D3(BJ)_entropy_at_298_K_and_1_bar_J_per_mol_K": 139}, "ceiling_on_the_forward_rate_at_300_°C": {"log10_per_s_in_100_Pa_of_N2": {"ωB97M-V": -11.1, "PBE0-D3(BJ)": -11.1, "r²SCAN-D4": -10.4, "ωB97M(2)": -11.8, "CCSD(T)": -11.7}, "in_ωB97M-V": {"at_high_pressure": {"log10_per_s": -11.1, "Arrhenius_energy_kJ_per_mol": 308, "log10_of_the_prefactor_per_s": 16.9}, "log10_of_the_share_of_10_Pa_of_this_reactant_that_this_step_alone_would_split_at_equilibrium": -8.4}}}, {"reaction": "Al(EtCp)I2 → Al(cyclo[C(CH2)CHCHCHCH])I2 + CH3", "how": "a covalent bond breaks", "products_less_the_molecule": {"enthalpy_at_298_K_kJ_per_mol": {"ωB97M-V": 337.9, "PBE0-D3(BJ)": 323.9, "r²SCAN-D4": 291.6, "ωB97M(2)": 340.2, "CCSD(T)": 330.8}, "agreement": "They agree on its sign, and span 49 kJ/mol, or 14% of ωB97M-V's.", "the_same_in_plane_waves": {"rev-vdW-DF2": 306.4, "r²SCAN+rVV10": 294.6, "optB88-vdW": 296.2, "RPBE": 269.6}, "spin–orbit_shift_within_those_kJ_per_mol (self-consistent two-component PBE0's)": 0.3, "PBE0-D3(BJ)_entropy_at_298_K_and_1_bar_J_per_mol_K": 169}, "ceiling_on_the_forward_rate_at_300_°C": {"log10_per_s_in_100_Pa_of_N2": {"ωB97M-V": -11.8, "PBE0-D3(BJ)": -10.5, "r²SCAN-D4": -7.6, "ωB97M(2)": -12.0, "CCSD(T)": -11.2}, "in_ωB97M-V": {"at_high_pressure": {"log10_per_s": -11.8, "Arrhenius_energy_kJ_per_mol": 340, "log10_of_the_prefactor_per_s": 19.2}, "log10_of_the_share_of_10_Pa_of_this_reactant_that_this_step_alone_would_split_at_equilibrium": -8.9}}}, {"reaction": "Al(EtCp)I2 → Al(CH3)I2 + cyclo[C(CH2)CHCHCHCH]", "how": "an elimination", "products_less_the_molecule": {"enthalpy_at_298_K_kJ_per_mol": {"ωB97M-V": 164.5, "PBE0-D3(BJ)": 175.4, "r²SCAN-D4": 156.3, "ωB97M(2)": 160.1, "CCSD(T)": 149.5}, "agreement": "They agree on its sign, and span 26 kJ/mol, or 16% of ωB97M-V's.", "the_same_in_plane_waves": {"rev-vdW-DF2": 139.0, "r²SCAN+rVV10": 162.4, "optB88-vdW": 130.8, "RPBE": 88.8}, "spin–orbit_shift_within_those_kJ_per_mol (self-consistent two-component PBE0's)": 0.3, "PBE0-D3(BJ)_entropy_at_298_K_and_1_bar_J_per_mol_K": 194}, "saddle": "In 48 tries the learned potential found no saddle that joins these, which doesn't show that there is none. It has no rate."}], "these_channels_together": {"conditions": "10 Pa of the vapour in 100 Pa of N2. In ωB97M-V at 300 °C the fastest is Al(EtCp)I2 → AlHI2 + cyclo[C(CHCH3)CHCHCHCH], which has only a ceiling. It's for single molecules, with no oligomer counted.", "fastest_of_them_at_300_°C": "the same in every method", "log10_of_the_ceiling_on_the_forward_rate_per_s": {"100 °C": {"ωB97M-V": -14.8, "PBE0-D3(BJ)": -12.8, "r²SCAN-D4": -10.2, "ωB97M(2)": -14.1, "CCSD(T)": -13.5}, "200 °C": {"ωB97M-V": -8.9, "PBE0-D3(BJ)": -7.3, "r²SCAN-D4": -5.3, "ωB97M(2)": -8.3, "CCSD(T)": -7.8}, "300 °C": {"ωB97M-V": -5.0, "PBE0-D3(BJ)": -3.7, "r²SCAN-D4": -2.0, "ωB97M(2)": -4.5, "CCSD(T)": -4.2}, "400 °C": {"ωB97M-V": -2.3, "PBE0-D3(BJ)": -1.2, "r²SCAN-D4": 0.2, "ωB97M(2)": -1.9, "CCSD(T)": -1.6}}, "spread_across_methods_in_powers_of_ten": {"100 °C": 4.6, "200 °C": 3.6, "300 °C": 3.0, "400 °C": 2.5}, "°C_at_which_the_ceiling_on_the_forward_rate_reaches_0.01_per_s": {"ωB97M-V": 415, "PBE0-D3(BJ)": 365, "r²SCAN-D4": 300, "ωB97M(2)": 395, "CCSD(T)": 380}, "°C_at_which_Al(EtCp)I2 → AlHI2 + cyclo[C(CHCH3)CHCHCHCH]_alone_would_split_1%_of_10_Pa_of_its_reactant_at_equilibrium": {"ωB97M-V": 310, "PBE0-D3(BJ)": 330, "r²SCAN-D4": 280, "ωB97M(2)": 290, "CCSD(T)": 265}}, "species": [{"species": "Al(EtCp)I2", "spin_in_ωB97M-V": "singlet", "in_PBE0-D3(BJ)": {"ligands": [{"ligand": "EtCp", "count": 1, "distances_Å": {"Al–C": [2.2, 2.206, 2.217, 2.222, 2.239]}, "summed_bond_order": 1.12, "intrinsic_charge_e": -0.27}, {"ligand": "I", "count": 2, "distances_Å": {"Al–I": [2.517]}, "summed_bond_order": 0.98, "intrinsic_charge_e": -0.25}], "centre's_charge_e": {"intrinsic": 0.76, "Bader": 2.27}, "dipole_moment_D": 4.36, "highest_filled_level_eV": -6.78, "orbital_gap_eV": 5.45, "zero_point_energy_kJ_per_mol": 375.6, "entropy_at_298_K_J_per_mol_K": 473, "atoms_Å": "Al 0.000 0.000 0.000; C 1.966 -1.009 3.138; H 1.226 -0.874 3.929; H 2.872 -1.402 3.601; H 1.592 -1.766 2.445; C 2.260 0.293 2.415; H 3.040 0.134 1.667; H 2.661 1.026 3.124; C 1.076 0.906 1.741; C 1.117 1.802 0.648; H 2.011 2.111 0.129; C -0.215 2.174 0.311; H -0.507 2.831 -0.494; C -1.085 1.518 1.207; H -2.162 1.543 1.176; C -0.299 0.707 2.062; H -0.679 0.061 2.837; I -2.075 -1.047 -0.967; I 1.917 -1.307 -0.994"}}, {"species": "Al(EtCp)I", "spin_in_ωB97M-V": "doublet", "in_PBE0-D3(BJ)": {"ligands": [{"ligand": "EtCp", "count": 1, "distances_Å": {"Al–C": [2.209, 2.233, 2.263, 2.28, 2.329]}, "summed_bond_order": 1.2, "intrinsic_charge_e": -0.27}, {"ligand": "I", "count": 1, "distances_Å": {"Al–I": [2.598]}, "summed_bond_order": 0.98, "intrinsic_charge_e": -0.28}], "centre's_charge_e": {"intrinsic": 0.54, "Bader": 1.53}, "atoms_Å": "Al 0.000 0.000 0.000; C 0.470 -1.819 3.365; H 1.295 -1.291 3.848; H 0.169 -2.632 4.026; H 0.842 -2.264 2.439; C -0.703 -0.895 3.090; H -1.077 -0.485 4.035; H -1.528 -1.466 2.656; C -0.389 0.252 2.184; C -1.333 1.008 1.444; H -2.395 0.817 1.410; C -0.647 2.049 0.763; H -1.097 2.776 0.105; C 0.721 1.939 1.069; H 1.515 2.544 0.660; C 0.888 0.815 1.915; H 1.827 0.457 2.309; I -1.063 -2.326 -0.457"}}, {"species": "I", "spin_in_ωB97M-V": "doublet"}, {"species": "AlI2", "spin_in_ωB97M-V": "doublet", "in_PBE0-D3(BJ)": {"ligands": [{"ligand": "I", "count": 2, "distances_Å": {"Al–I": [2.493]}, "summed_bond_order": 1.17, "intrinsic_charge_e": -0.17}], "centre's_charge_e": {"intrinsic": 0.34, "Bader": 1.42}, "atoms_Å": "Al 0.000 0.000 0.000; I 1.438 1.149 1.682; I 0.292 -2.440 -0.414"}}, {"species": "EtCp", "spin_in_ωB97M-V": "doublet", "in_PBE0-D3(BJ)": {"bond_lengths_Å": {"C–H": [1.08, 1.09, 1.1], "C–C": [1.35, 1.39, 1.4, 1.46, 1.48, 1.52]}, "atoms_Å": "C 0.000 0.000 0.000; H -0.843 0.594 -0.357; H 0.036 -0.917 -0.590; H 0.913 0.562 -0.199; C -0.134 -0.306 1.480; H -0.119 0.625 2.061; H 0.746 -0.861 1.832; C -1.345 -1.070 1.862; C -1.663 -1.466 3.232; H -1.051 -1.243 4.094; C -2.834 -2.144 3.212; H -3.352 -2.575 4.056; C -3.292 -2.197 1.829; H -4.203 -2.675 1.494; C -2.373 -1.539 1.029; H -2.433 -1.409 -0.040"}}, {"species": "Al(cyclo[C(CH2)CHCHCHCH])I2", "spin_in_ωB97M-V": "doublet", "in_PBE0-D3(BJ)": {"ligands": [{"ligand": "cyclo[C(CH2)CHCHCHCH]", "count": 1, "distances_Å": {"Al–C": [2.111, 2.175, 2.186]}, "summed_bond_order": 0.96, "intrinsic_charge_e": -0.28}, {"ligand": "I", "count": 1, "distances_Å": {"Al–I": [2.474]}, "summed_bond_order": 1.06, "intrinsic_charge_e": -0.2}, {"ligand": "I", "count": 1, "distances_Å": {"Al–I": [2.488]}, "summed_bond_order": 1.02, "intrinsic_charge_e": -0.22}], "centre's_charge_e": {"intrinsic": 0.7, "Bader": 2.23}, "atoms_Å": "Al 0.000 0.000 0.000; C -0.802 1.182 -1.655; H -1.735 0.628 -1.721; H -0.288 1.370 -2.588; C -0.571 2.026 -0.546; C -1.011 1.667 0.811; H -1.985 1.242 1.029; C -0.317 2.540 1.688; H -0.456 2.583 2.759; C 0.567 3.334 0.944; H 1.260 4.051 1.359; C 0.449 3.011 -0.397; H 1.059 3.382 -1.206; I 2.460 -0.147 0.223; I -1.344 -2.082 0.225"}}, {"species": "CH3", "spin_in_ωB97M-V": "doublet", "in_PBE0-D3(BJ)": {"bond_lengths_Å": {"C–H": [1.08]}, "atoms_Å": "C 0.000 0.000 0.000; H 0.208 0.568 0.894; H -0.318 -1.029 0.076; H 0.110 0.460 -0.970"}}, {"species": "AlHI2", "spin_in_ωB97M-V": "singlet", "in_PBE0-D3(BJ)": {"ligands": [{"ligand": "H", "count": 1, "distances_Å": {"Al–H": [1.568]}, "summed_bond_order": 0.88, "intrinsic_charge_e": -0.21}, {"ligand": "I", "count": 2, "distances_Å": {"Al–I": [2.459]}, "summed_bond_order": 1.13, "intrinsic_charge_e": -0.18}], "centre's_charge_e": {"intrinsic": 0.57, "Bader": 2.17}, "atoms_Å": "Al 0.000 0.000 0.000; H -0.079 -0.419 1.509; I -1.718 1.458 -0.985; I 1.841 -0.797 -1.423"}}, {"species": "cyclo[C(CHCH3)CHCHCHCH]", "spin_in_ωB97M-V": "singlet", "in_PBE0-D3(BJ)": {"bond_lengths_Å": {"C–H": [1.08, 1.09], "C–C": [1.34, 1.35, 1.46, 1.48]}, "atoms_Å": "C 0.000 0.000 0.000; H 0.924 0.584 -0.052; H 0.003 -0.569 0.928; H -0.818 0.726 0.040; C -0.133 -0.866 -1.195; H -0.143 -0.359 -2.157; C -0.243 -2.204 -1.204; C -0.375 -3.030 -2.403; H -0.398 -2.643 -3.411; C -0.459 -4.318 -2.015; H -0.565 -5.178 -2.662; C -0.385 -4.376 -0.557; H -0.427 -5.286 0.025; C -0.256 -3.124 -0.069; H -0.177 -2.843 0.970"}}, {"species": "Al(CH3)I2", "spin_in_ωB97M-V": "singlet", "in_PBE0-D3(BJ)": {"ligands": [{"ligand": "CH3", "count": 1, "distances_Å": {"Al–C": [1.934]}, "summed_bond_order": 0.84, "intrinsic_charge_e": -0.33}, {"ligand": "I", "count": 2, "distances_Å": {"Al–I": [2.47]}, "summed_bond_order": 1.1, "intrinsic_charge_e": -0.19}], "centre's_charge_e": {"intrinsic": 0.72, "Bader": 2.2}, "atoms_Å": "Al 0.000 0.000 0.000; C -0.327 1.906 0.013; H -0.190 2.299 1.025; H -1.357 2.118 -0.280; H 0.351 2.436 -0.657; I 1.997 -0.976 -1.076; I -1.571 -1.561 1.092"}}, {"species": "cyclo[C(CH2)CHCHCHCH]", "spin_in_ωB97M-V": "singlet", "in_PBE0-D3(BJ)": {"bond_lengths_Å": {"C–H": [1.08], "C–C": [1.34, 1.35, 1.47]}, "atoms_Å": "C 0.000 0.000 0.000; H 0.631 -0.708 0.524; H 0.177 0.136 -1.060; C -0.958 0.679 0.636; C -1.875 1.660 0.051; H -1.878 1.952 -0.988; C -2.681 2.106 1.033; H -3.470 2.838 0.933; C -2.323 1.437 2.288; H -2.811 1.609 3.237; C -1.302 0.590 2.058; H -0.804 -0.052 2.769"}}], "relaxed_again_in_plane_waves": {"method": "From the same search, relaxed in rev-vdW-DF2 with the spin held, and with vibrations by finite differences. Its entropy is harmonic, at 1 bar, with softer modes raised to 50 cm⁻¹.", "species": [{"species": "Al(EtCp)I2", "in_rev-vdW-DF2": {"spin": "singlet", "entropy_at_298_K_J_per_mol_K": 483, "wavenumbers_cm⁻¹_(imaginary_as_negative)": "10 59 79 80 109 147 188 206 230 245 319 352 410 457 599 603 626 761 787 799 842 851 882 909 973 1020 1039 1048 1059 1066 1199 1217 1254 1304 1348 1366 1374 1395 1424 1450 1454 1470 2921 2947 2963 3011 3023 3136 3143 3148 3166"}}]}, "notes_on_the_results": {"doubts": ["The total lacks Al(EtCp)I2 → Al(CH3)I2 + cyclo[C(CH2)CHCHCHCH], which has no rate but may be faster."]}, "run_times": ["search over shapes, conformers and spins, with the learned potential OrbMol-v2, 10 runs (3 to 19 atoms): 11 to 197 s each on 4 vCPUs (AMD EPYC, Intel Xeon).", "rev-vdW-DF2 relaxations and vibrations in plane waves, in the DFT code (19 atoms): 2,747 s on 8 vCPUs (AMD EPYC).", "single points in four functionals in plane waves, in the DFT code, 13 runs (1 to 19 atoms): 67 to 534 s each on 8 vCPUs (AMD EPYC).", "PBE0-D3(BJ) relaxations and vibrations, in the DFT code, 4 runs (15 to 19 atoms): 66 to 1,142 s each on 8 vCPUs (AMD EPYC).", "single points in four functionals, with PBE0's charges and bond orders, in the DFT code, 5 runs (15 to 19 atoms): 60 to 294 s each on 8 vCPUs (AMD EPYC).", "survey of the ways to fall apart, with the learned potential OrbMol-v2 (19 atoms): 99 s on 4 vCPUs (Intel Xeon).", "PBE0 single points without and with spin–orbit coupling, in the DFT code, 4 runs (15 to 19 atoms): 24 to 121 s each on 8 vCPUs (AMD EPYC).", "CCSD(T) in a triple-zeta basis, and MP2 in a quadruple-zeta one, in the DFT code, 4 runs (15 to 19 atoms): 28 to 50 s each on one H200.", "PBE0-D3(BJ) relaxations and vibrations, in the DFT code, 7 runs (1 to 15 atoms): 8 to 340 s each on 4 vCPUs (AMD EPYC).", "single points in four functionals, with PBE0's charges and bond orders, in the DFT code, 7 runs (1 to 15 atoms): 8 to 103 s each on 4 vCPUs (AMD EPYC).", "PBE0 single points without and with spin–orbit coupling, in the DFT code, 8 runs (1 to 16 atoms): 3 to 35 s each on 4 vCPUs (AMD EPYC).", "CCSD(T) in a triple-zeta basis, and MP2 in a quadruple-zeta one, in the DFT code, 2 runs (1 to 4 atoms): 4 to 5 s each on 4 vCPUs (AMD EPYC).", "CCSD(T) in a triple-zeta basis, and MP2 in a quadruple-zeta one, in the DFT code, 2 runs (3 to 4 atoms): 10 to 17 s each on 8 vCPUs (AMD EPYC).", "CCSD(T) in a triple-zeta basis, and MP2 in a quadruple-zeta one, in the DFT code, 4 runs (7 to 16 atoms): 19 to 427 s each on 16 vCPUs (AMD EPYC).", "search for a saddle point, with the learned potential OrbMol-v2, 4 runs (19 atoms): 270 to 765 s each on 4 vCPUs (AMD EPYC).", "PBE0-D3(BJ) saddle search and vibrations, in the DFT code (19 atoms): 1,138 s on 8 vCPUs (AMD EPYC)."]}